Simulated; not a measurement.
{"material": "amorphous SiO₂/largely crystalline HfO₂ with an oxide layer of 75% Ti and 25% Be", "family": "dipole layers between amorphous silica and largely crystalline hafnia", "design": {"dopant": "Ti", "codopant": "Be", "share": 25}, "added_cations_1e14_per_cm2": {"Be": 1.81, "Ti": 5.44}, "method": "Learned potentials made this structure. NEP89 quenched the two films, and PET-MAD relaxed them, and then, with every mass set to 25 u, melted the middle of the stack at 5000 K, held it at 3200 K for 4.5 ps, cooled it to 1400 K in 9 ps and then to 100 K, and relaxed it. r²SCAN at 500 eV (PAW, Γ point, dipole correction) then relaxed it for up to 12 steps, towards 0.12 eV/Å. Atoms tagged 0 stayed where the potentials put them, and those tagged 2 moved as one body. The undoped stacks' and crystalline oxides' values were calculated beforehand in the DFT code, with the same PAW files. A threshold shift is the vacuum step of a blank, which is the same stack with a layer of HfO₂, less this stack's.", "check_against_measurements": "This method missed its check: for six elements, differences between mean shifts were 0.32 V off, where 0.25 was allowed and predicting no change gives 0.44. That supports a large change's direction, and not its size. The other quantities are unchecked. No measured shift was compared for Be. Measured with Ti alone, in other stacks: about +0.25 V for 1 nm of its oxide (Maeng et al., Applied Physics Letters 96, 082905, 2010).", "limits": "There is no silicon channel, gate metal or fixed charge, and the layer was put at the interface by hand. The potentials have no explicit long-range electrostatics. PET-MAD's energies favour large dipoles more than r²SCAN's do, so it probably exaggerates differences between layers. The slab's free faces can set its gap. The melt's height is fixed by an assumed volume for each oxide, which the added thickness mostly repeats.", "note": "This is one small glass. Its step scatters from glass to glass by 0.6 to 1.2 V, depending on the layer, so only the mean of many is a prediction. A state's shares are as the DFT code divides it among the atoms, and another division would give other shares.", "zero_of_the_shifts": "The blank only adds HfO₂ to HfO₂, which should shift nothing, yet its vacuum step lies 0.26 ± 0.05 V from that of the stack with no layer, for an unknown cause. So the zero of these shifts is unsure by about that much, and those from the blank were mostly more negative than the measured ones. This layer's mean shift is negative from the blank and positive from the stack with no layer, so the calculation doesn't show which way it moves a threshold.", "threshold_shift_of_all_cells_V": {"mean": -0.066, "standard_error": 0.066, "cells": 126, "mean_from_the_stack_with_no_layer": 0.199}, "r2SCAN": {"vacuum_step_hafnia_less_silica_eV": -0.685, "slab_gap_eV": 2.805, "highest_filled_state_shares": {"Si": 0.0, "O": 0.95, "Hf": 0.05, "Ti": 0.0, "Be": 0.0}, "lowest_empty_state_shares": {"Si": 0.0, "O": 0.2, "Hf": 0.03, "Ti": 0.77, "Be": 0.0}, "threshold_shift_V": -0.276, "largest_force_left_eV_per_angstrom": 0.059, "dopants": {"Be": {"effective_coordination_number": 3.07, "oxygen_bond_angstrom": 1.569, "share_of_its_oxygens_on_Si": 0.83, "share_of_its_oxygens_on_Hf": 0.0}, "Ti": {"effective_coordination_number": 4.38, "oxygen_bond_angstrom": 1.891, "share_of_its_oxygens_on_Si": 0.31, "share_of_its_oxygens_on_Hf": 0.69}}, "Si_O_Si_bridges": 42, "oxygens_on_one_Si": 12, "O_O_bonds": 0}, "structure_from_the_learned_potentials": {"cell_angstrom": [10.5, 10.5, 28.0], "elements": "Si O Si O O Si Si O Si O O O O Si O Si O O O O Si O Si O O Si Si Si O O O O Si O O Si O O O Si O O O Si O Si O O O O O O O Si Si O O O O O O O Si Si Si O Si O O Si O O Hf Hf Hf Hf Hf O O O Hf Hf O Hf Hf O O O O O O Hf O O O O O O Hf Hf O Hf O O O O O O Hf O O O Hf O Hf O Hf Hf O O O O O Hf O Hf O O O O O Hf Hf O Hf Hf O O O O O O O O O O O O Ti O Be Ti Ti O O O O O O O O Ti O Ti Be Ti", "tags": "1111001010010000000001011110000101010010101000101011001100011111111100112221222221112211211212121111121211121212221211212212121212211221211121221111111111111111111111", "positions_angstrom": [[7.016, 4.745, 8.857], [3.113, 9.503, 14.293], [0.346, 0.505, 11.796], [9.407, 10.263, 12.239], [0.617, 8.298, 5.506], [5.634, 7.336, 8.187], [4.611, 3.306, 10.452], [6.863, 6.361, 8.636], [9.386, 7.541, 10.059], [8.092, 10.269, 7.582], [0.619, 5.64, 5.642], [4.957, 8.068, 9.476], [3.835, 1.949, 5.016], [0.667, 4.243, 6.472], [4.625, 6.351, 7.36], [8.202, 0.136, 5.988], [4.425, 3.103, 7.257], [7.179, 9.641, 5.176], [0.771, 4.534, 8.07], [8.822, 2.155, 8.216], [4.677, 1.736, 8.095], [5.697, 4.092, 9.529], [8.435, 2.931, 6.85], [2.549, 9.206, 9.489], [8.932, 5.494, 14.607], [2.496, 5.64, 11.072], [3.036, 10.133, 12.811], [1.352, 7.004, 6.102], [7.817, 1.752, 5.865], [5.42, 7.312, 5.014], [9.778, 3.491, 6.15], [0.08, 8.575, 9.892], [3.579, 0.453, 5.659], [5.245, 2.739, 11.848], [2.006, 3.444, 6.039], [3.681, 8.46, 10.408], [9.753, 10.49, 5.507], [1.272, 7.04, 7.735], [3.265, 7.046, 11.086], [5.799, 8.831, 5.58], [4.007, 9.421, 11.68], [2.869, 7.014, 5.553], [1.518, 10.006, 12.28], [7.788, 0.97, 8.631], [6.238, 1.427, 8.42], [0.658, 9.84, 6.004], [8.101, 4.575, 10.075], [2.009, 0.063, 5.449], [9.526, 6.525, 8.804], [0.725, 9.852, 7.613], [7.997, 0.542, 10.135], [8.094, 8.393, 10.609], [3.978, 0.544, 7.237], [3.627, 3.347, 5.861], [1.935, 5.727, 13.99], [0.587, 0.519, 10.145], [5.976, 8.555, 7.174], [4.214, 4.76, 5.262], [7.401, 4.099, 7.372], [0.96, 4.553, 14.668], [9.418, 6.515, 11.353], [4.036, 2.056, 9.567], [8.469, 5.139, 11.542], [0.563, 5.981, 8.687], [4.823, 1.887, 13.187], [3.431, 4.38, 10.732], [1.027, 9.72, 9.223], [9.196, 4.012, 12.393], [4.566, 9.791, 5.098], [4.319, 6.324, 5.758], [4.714, 2.948, 14.438], [1.251, 5.86, 10.097], [6.89, 4.409, 21.454], [9.477, 2.656, 22.552], [4.226, 9.658, 22.545], [2.666, 4.273, 17.755], [9.479, 9.655, 22.55], [8.33, 0.909, 22.978], [5.48, 6.157, 20.969], [2.759, 6.158, 21.165], [1.643, 4.409, 21.456], [5.227, 6.2, 18.902], [1.729, 2.496, 17.474], [0.225, 2.432, 18.836], [9.476, 6.154, 22.552], [5.521, 4.412, 22.929], [9.201, 6.068, 17.596], [1.131, 4.379, 19.303], [0.27, 7.911, 22.918], [6.735, 7.872, 19.379], [4.189, 2.698, 17.288], [1.643, 7.909, 21.449], [6.806, 9.445, 17.265], [8.329, 4.409, 22.98], [8.131, 8.134, 13.258], [0.27, 4.404, 22.926], [9.439, 2.478, 14.94], [1.418, 0.783, 19.333], [5.382, 9.634, 18.782], [5.588, 2.655, 18.885], [4.298, 7.971, 18.787], [6.892, 7.904, 21.45], [4.314, 5.076, 16.743], [2.756, 2.661, 21.169], [6.654, 1.005, 19.263], [3.901, 4.605, 19.229], [3.205, 7.826, 16.281], [0.232, 2.651, 20.97], [8.569, 1.797, 16.61], [8.011, 6.155, 21.158], [9.32, 3.204, 17.732], [5.477, 2.667, 20.969], [6.893, 0.909, 21.451], [2.756, 9.659, 21.157], [0.453, 9.542, 18.568], [5.519, 0.91, 22.917], [4.678, 6.746, 15.598], [5.931, 10.004, 15.405], [8.33, 7.902, 22.978], [9.714, 0.663, 17.895], [8.005, 2.66, 21.164], [3.08, 7.912, 22.976], [8.611, 7.787, 15.618], [4.227, 2.66, 22.555], [1.498, 7.906, 19.345], [1.64, 0.908, 21.451], [7.964, 0.115, 15.237], [3.08, 0.907, 22.976], [1.321, 5.69, 17.175], [0.228, 9.66, 20.965], [5.52, 7.909, 22.922], [7.915, 7.754, 17.691], [10.302, 6.356, 15.874], [3.079, 4.412, 22.986], [4.228, 6.159, 22.554], [0.268, 6.404, 18.861], [5.479, 9.654, 20.962], [4.073, 0.85, 19.146], [0.451, 8.125, 16.882], [6.69, 2.684, 16.737], [0.235, 6.154, 20.972], [1.919, 10.155, 17.06], [0.27, 0.904, 22.924], [8.002, 9.656, 21.168], [4.558, 0.013, 16.817], [9.439, 8.203, 18.97], [5.93, 8.108, 14.791], [3.495, 5.825, 14.277], [10.304, 3.304, 13.65], [0.433, 1.943, 12.562], [7.95, 7.45, 11.932], [1.87, 8.841, 15.667], [9.064, 9.499, 14.219], [6.529, 4.388, 19.285], [0.181, 9.641, 14.725], [1.193, 7.097, 14.513], [5.738, 0.692, 13.78], [7.299, 5.997, 12.342], [3.385, 1.226, 12.846], [6.257, 6.64, 17.186], [1.722, 5.351, 12.445], [3.101, 1.026, 17.664], [6.216, 5.266, 14.938], [5.449, 3.77, 15.826], [8.413, 9.949, 11.014], [7.572, 6.566, 14.363]]}, "structure_after_r2SCAN": {"cell_angstrom": [10.5, 10.5, 28.0], "elements": "Si O Si O O Si Si O Si O O O O Si O Si O O O O Si O Si O O Si Si Si O O O O Si O O Si O O O Si O O O Si O Si O O O O O O O Si Si O O O O O O O Si Si Si O Si O O Si O O Hf Hf Hf Hf Hf O O O Hf Hf O Hf Hf O O O O O O Hf O O O O O O Hf Hf O Hf O O O O O O Hf O O O Hf O Hf O Hf Hf O O O O O Hf O Hf O O O O O Hf Hf O Hf Hf O O O O O O O O O O O O Ti O Be Ti Ti O O O O O O O O Ti O Ti Be Ti", "tags": "1111001010010000000001011110000101010010101000101011001100011111111100112221222221112211211212121111121211121212221211212212121212211221211121221111111111111111111111", "positions_angstrom": [[7.024, 4.745, 8.846], [3.179, 9.511, 14.235], [0.378, 0.472, 11.766], [9.449, 10.223, 12.187], [0.617, 8.298, 5.506], [5.634, 7.336, 8.187], [4.623, 3.308, 10.424], [6.863, 6.361, 8.636], [9.394, 7.536, 10.022], [8.092, 10.269, 7.582], [0.619, 5.64, 5.642], [4.961, 8.054, 9.471], [3.835, 1.949, 5.016], [0.667, 4.243, 6.472], [4.625, 6.351, 7.36], [8.202, 0.136, 5.988], [4.425, 3.103, 7.257], [7.179, 9.641, 5.176], [0.771, 4.534, 8.07], [8.822, 2.155, 8.216], [4.677, 1.736, 8.095], [5.712, 4.087, 9.509], [8.435, 2.931, 6.85], [2.558, 9.177, 9.469], [8.991, 5.472, 14.497], [2.508, 5.632, 11.029], [3.074, 10.135, 12.758], [1.352, 7.004, 6.102], [7.817, 1.752, 5.865], [5.42, 7.312, 5.014], [9.778, 3.491, 6.15], [0.089, 8.564, 9.88], [3.579, 0.453, 5.659], [5.276, 2.751, 11.809], [2.006, 3.444, 6.039], [3.689, 8.447, 10.398], [9.753, 10.49, 5.507], [1.272, 7.04, 7.735], [3.267, 7.042, 11.092], [5.799, 8.831, 5.58], [4.051, 9.421, 11.642], [2.869, 7.014, 5.553], [1.558, 9.974, 12.23], [7.788, 0.97, 8.631], [6.238, 1.427, 8.42], [0.658, 9.84, 6.004], [8.136, 4.551, 10.026], [2.009, 0.063, 5.449], [9.522, 6.527, 8.764], [0.725, 9.852, 7.613], [7.995, 0.521, 10.127], [8.096, 8.374, 10.56], [3.978, 0.544, 7.237], [3.627, 3.347, 5.861], [1.991, 5.671, 13.911], [0.609, 0.511, 10.116], [5.976, 8.555, 7.174], [4.214, 4.76, 5.262], [7.401, 4.099, 7.372], [1.014, 4.511, 14.61], [9.43, 6.495, 11.307], [4.035, 2.05, 9.56], [8.501, 5.102, 11.497], [0.558, 5.981, 8.676], [4.841, 1.887, 13.134], [3.446, 4.388, 10.661], [1.041, 9.704, 9.213], [9.226, 3.973, 12.339], [4.566, 9.791, 5.098], [4.319, 6.324, 5.758], [4.697, 2.951, 14.37], [1.258, 5.886, 10.074], [7.02, 4.36, 21.326], [9.607, 2.606, 22.424], [4.356, 9.609, 22.417], [2.75, 4.217, 17.639], [9.609, 9.606, 22.422], [8.46, 0.86, 22.85], [5.61, 6.107, 20.841], [2.889, 6.108, 21.037], [1.773, 4.36, 21.328], [5.33, 6.145, 18.787], [1.802, 2.444, 17.344], [0.316, 2.376, 18.718], [9.606, 6.105, 22.424], [5.651, 4.362, 22.8], [9.291, 6.027, 17.477], [1.24, 4.317, 19.174], [0.4, 7.861, 22.79], [6.851, 7.811, 19.256], [4.265, 2.646, 17.2], [1.773, 7.86, 21.32], [6.897, 9.395, 17.145], [8.459, 4.36, 22.852], [8.16, 8.099, 13.172], [0.4, 4.355, 22.798], [9.503, 2.45, 14.896], [1.549, 0.74, 19.202], [5.477, 9.589, 18.668], [5.695, 2.608, 18.762], [4.412, 7.924, 18.664], [7.022, 7.854, 21.322], [4.391, 5.027, 16.622], [2.886, 2.611, 21.04], [6.782, 0.967, 19.12], [3.993, 4.572, 19.106], [3.27, 7.762, 16.175], [0.362, 2.602, 20.842], [8.63, 1.728, 16.547], [8.141, 6.105, 21.03], [9.363, 3.137, 17.671], [5.607, 2.617, 20.841], [7.023, 0.859, 21.322], [2.886, 9.61, 21.029], [0.556, 9.49, 18.465], [5.649, 0.861, 22.789], [4.738, 6.7, 15.482], [5.984, 9.971, 15.316], [8.46, 7.852, 22.85], [9.818, 0.601, 17.792], [8.135, 2.611, 21.036], [3.21, 7.863, 22.847], [8.703, 7.765, 15.509], [4.357, 2.611, 22.427], [1.607, 7.85, 19.215], [1.77, 0.859, 21.323], [8.016, 0.071, 15.138], [3.21, 0.858, 22.848], [1.404, 5.638, 17.055], [0.358, 9.61, 20.836], [5.65, 7.86, 22.793], [8.002, 7.71, 17.581], [10.38, 6.302, 15.768], [3.209, 4.362, 22.857], [4.358, 6.11, 22.426], [0.372, 6.36, 18.741], [5.609, 9.605, 20.834], [4.183, 0.805, 19.062], [0.537, 8.072, 16.767], [6.756, 2.626, 16.624], [0.365, 6.104, 20.843], [2.011, 10.106, 16.962], [0.4, 0.854, 22.796], [8.132, 9.606, 21.04], [4.642, -0.037, 16.739], [9.544, 8.154, 18.846], [5.975, 8.082, 14.694], [3.556, 5.767, 14.163], [10.354, 3.27, 13.596], [0.485, 1.909, 12.528], [7.965, 7.408, 11.862], [1.936, 8.796, 15.584], [9.124, 9.426, 14.181], [6.637, 4.34, 19.148], [0.247, 9.614, 14.656], [1.26, 7.055, 14.401], [5.775, 0.707, 13.718], [7.314, 5.958, 12.268], [3.406, 1.23, 12.779], [6.343, 6.596, 17.053], [1.734, 5.272, 12.382], [3.178, 0.979, 17.594], [6.286, 5.22, 14.829], [5.523, 3.737, 15.731], [8.428, 9.924, 10.996], [7.626, 6.549, 14.277]]}, "run_times": ["melt and quench of 2 cells with the learned potential PET-MAD, 64 runs (166 atoms): 2,324 to 5,666 s each on 4 vCPUs (AMD EPYC, Intel Xeon).", "r²SCAN relaxation, 128 runs (166 atoms): 115 to 806 s each on 16 vCPUs (AMD EPYC, Intel Xeon).", "HSE06 single point, 4 runs (166 atoms): 637 to 804 s each on 16 vCPUs (AMD EPYC, Intel Xeon)."]}